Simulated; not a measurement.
{"formula": "SiS2", "space_group": "I-42d", "property": "elastic stiffness", "method": {"name": "r²SCAN, from the stresses under strains of about 1% with the atoms relaxed, at 0 K", "program": "dft", "known_error": "In our tests of r²SCAN on semiconductors and insulators without moments, the bulk modulus was typically 6% from the measured one (167 crystals), and the shear modulus 4%, mostly too high (57)."}, "notes": ["The constants are the independent ones, in Voigt's notation, with x along a and y in the plane of a and b.", "The first three moduli are a polycrystal's, as Hill's means of Reuss's and Voigt's bounds, and they give the sound speeds and the Debye temperature. The hydrostatic bulk modulus is a single crystal's, in the limit of zero pressure. The minimum conductivity is Cahill's estimate of what vibrations alone would carry in the same solid fully disordered, at high temperature, and isn't the crystal's.", "An elastically stable crystal can still have unstable vibrations.", "The remaining notes are on the crystal's structure and ground state.", "The measured crystal that matches it was made under high pressure, and may be only metastable at normal pressure.", "A real form can lie above another if it is made at high pressure or temperature. DFT can also misrank two forms, as r²SCAN puts rutile above anatase, and hcp Co above bcc.", "The gap in r²SCAN is typically 20 to 30% too narrow, by our tests."], "caution": "Some of these results are doubtful; see the notes after them.", "values": {"bulk_modulus_GPa": 30.0, "shear_modulus_GPa": 21.9, "young_modulus_GPa": 52.8, "poisson_ratio": 0.21, "elastically_stable": true, "elastic_constants_GPa": {"C11": 59.2, "C12": -2.4, "C13": 29.2, "C33": 55.1, "C44": 36.3, "C66": 17.4}, "density_g_per_cm3": 2.28, "hydrostatic_bulk_modulus_GPa": 28.4, "bulk_modulus_bounds_GPa": [28.4, 31.7], "shear_modulus_bounds_GPa": [17.9, 25.8], "universal_anisotropy_index": 2.3, "bulk_over_shear_modulus": 1.37, "young_moduli_along_x_y_z_GPa": [36.4, 36.4, 25.1], "linear_compressibilities_along_x_y_z_per_TPa": [18.2, 18.2, -1.12], "longitudinal_sound_speed_km_per_s": 5.09, "transverse_sound_speed_km_per_s": 3.09, "mean_sound_speed_km_per_s": 3.42, "debye_temperature_K": 361, "minimum_lattice_thermal_conductivity_W_per_m_K": 0.79}, "measured": ["Measured on SiS2 (Ibam): density 2020 kg/m³ (298 K).", "Measured on SiS2 (orthorhombic, Ibam): density 2.02 g/cm³."], "structure": {"cell": {"a": 5.553, "c": 8.698}, "sites": [["Si", "4a", 0, 0, 0], ["S", "8d", 0.2177, 0.25, 0.125]], "relaxed_in": "r²SCAN", "starting_structure": "a measured one from the Crystallography Open Database"}, "ground_state": {"method": "r²SCAN", "program": "dft", "energy_above_hull_meV_per_atom": 22, "magnetic_order": "none"}, "notes_on_the_results": {"notes": ["The crystal is so anisotropic that its polycrystal's shear modulus, and what follows from that, is only a rough guide.", "The remaining notes are on the crystal's structure and ground state.", "The crystal lies 22 meV per atom above another structure of this formula, one built by analogy with a form of GeS₂, in space group P2_1/c, whose strongest bonds, judged by their lengths, form layers."]}, "run_times": {"this_property": ["r²SCAN relaxation in a fixed cell for the elastic constants, 5 runs (6 atoms, 128 k-points): from 9 s (1 step) to 23 s (4 steps) on 4 vCPUs, summing to 72 s."]}}